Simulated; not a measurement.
{"formula": "RhZn2Ge", "space_group": "P6_3/mmc", "property": "orbital make-up of the electronic states", "method": {"name": "r²SCAN, with Löwdin's projections of the states", "program": "our DFT code", "known_error": "In our tests on 61 crystals, our DFT code and VASP agreed within 0.05 eV on a centre and 1 point on a share nine times in ten, but another choice of orbitals often changes a share by 10 to 60% of itself, and typically moves a centre by 0.1 eV, or by 0.3 for an early metal's d and 0.7 for a metal's p."}, "notes": ["Our DFT code projects the states on free atoms' orbitals, made orthogonal by Löwdin's method, and our own script averages over energy, so counts and shares are approximate.", "A shell's centre is the mean energy of the middle 80% of its filled states, over all its element's atoms, and its marks are the means around their 10% and 90% points. Its count includes its share of the bonds, so a formally empty shell has one too.", "In our tests against measurement (in arXiv:1505.05245 and arXiv:2007.11150), r²SCAN put the d states of Zn and Cd 1.6 to 3.2 eV too high.", "Energies are from the Fermi level, and states are counted down to −12 eV, or −17 for Zn 3d, Ge 4s and Ge 4p. A shell may have gaps between its marks, so its centre is a mean and needn't be a level. Weight in a distant band can pull a mark far out, and the centre too.", "Densities of states are of both spins, and are converged to about 5%, except beside narrow peaks and in dips. Those at the Fermi level are averaged over about 0.1 eV, so beside a steep edge they take in its tail.", "The rest of the states lies in shells that aren't named, such as most elements' outer s, or in no orbital, as between the atoms. Most metals' empty p shells aren't projected on, so their neighbours' counts and shares take in part of that weight."], "structure": {"cell": {"a": 4.133, "c": 8.2}, "sites": [["Rh", "2c", "1/3", "2/3", 0.25], ["Zn", "4f", "1/3", "2/3", 0.5712], ["Ge", "2b", 0, 0, 0.25]], "relaxed_in": "r²SCAN", "starting_structure": "a calculated one from the Alexandria database"}, "values": {"filled_shells": {"Rh 4d": {"electrons_per_atom": 8.6, "centre_eV": -3.12, "lower_mark_eV": -5.7, "upper_mark_eV": -1.4}, "Zn 3d": {"electrons_per_atom": 10.0, "centre_eV": -7.52, "lower_mark_eV": -7.9, "upper_mark_eV": -6.9}, "Ge 4s": {"electrons_per_atom": 1.5, "centre_eV": -9.36, "lower_mark_eV": -11.0, "upper_mark_eV": -3.9}, "Ge 4p": {"electrons_per_atom": 3.3, "centre_eV": -3.9, "lower_mark_eV": -7.4, "upper_mark_eV": -0.7}}, "states_at_the_fermi_level_per_eV_per_atom": 0.19, "mean_states_per_eV_per_atom_in_ranges_from_the_fermi_level": {"−1.5 to 0 eV": 0.4, "−0.3 to 0 eV": 0.22, "0 to 0.3 eV": 0.17, "0 to 1.5 eV": 0.2}, "shares_at_the_fermi_level_percent": {"Ge 4p": 39, "Rh 4d": 34, "Ge 4s": 5, "Zn 3d": 2, "the rest": 20}, "states_at_the_fermi_level_per_eV_per_atom_of_its_element": {"Rh 4d": 0.25, "Zn 3d": 0.006, "Ge 4s": 0.039, "Ge 4p": 0.29}}, "ground_state": {"method": "r²SCAN", "program": "our DFT code", "energy_above_hull_meV_per_atom": 28, "magnetic_order": "none"}, "notes_on_the_results": {"notes": ["Within 1.5 eV of the Fermi level the density of states, per eV and atom and averaged over about 0.1 eV, is highest (0.54) at −0.80 eV. Within 1.5 eV of the Fermi level it is lowest (0.15) at +0.35 eV."]}, "run_times": {"this_property": ["Our DFT code, r²SCAN single point with density of states (8 atoms, 500 k-points, 2,592-point k-mesh for the density of states): 29 s on 4 vCPUs (AMD EPYC)."]}}